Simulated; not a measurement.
{"formula": "Sr(PF6)2", "space_group": "P-4m2", "property": "relaxed structure and formation energy", "method": {"name": "r²SCAN+rVV10", "program": "dft", "known_error": "On layered crystals in our tests, it missed measured formation enthalpies by 0.08 eV per atom and volumes by 1.9% on average; but in 131 F-rich crystals, r²SCAN+rVV10, mostly without a U, made every volume smaller than the measured one, by 6% on average. Its competing phases and elements may have used any of our builds. Put on one zero, their energies agreed within 0.13 meV per atom in nine of ten, but about one magnetic run in fifty ended in another state."}, "notes": ["A learned potential took the relaxation's first steps, and DFT finished it. No distortion of lower symmetry was looked for, except any that an order of spins or orbitals brings, so the crystal may be unstable against one.", "The hull is built from a list of measured and predicted phases of these elements, in the same method. Most of those were relaxed by a learned potential and then loosely by DFT, which in a few left the potential's cell as it was.", "A label such as F1 counts that element's sites, in the structure's order.", "The formation energy is relative to fcc Sr (ferromagnetic in r²SCAN+rVV10, unlike the real metal; the moments lower that metal by about 8 meV per Sr atom), black P (measured enthalpies usually start from red P or else from white P, which lies higher) and F₂ molecules.", "Our list of phases has no other structure of this formula, so none was compared.", "The gap of a halide in r²SCAN+rVV10 is typically 25 to 35% too narrow, by our tests."], "values": {"formation_energy_eV_per_atom": -3.149, "energy_above_hull_meV_per_atom": 3, "cohesive_energy_eV_per_atom": 4.46, "band_gap_eV": 8.64, "gap_is_direct": false, "least_direct_gap_eV": 8.66, "density_g_per_cm3": 3.07, "volume_Å3_per_atom": 13.61, "magnetic_order": "none", "dimensions_of_bonding": 2, "is_polar": false, "nearest_neighbours_Å": {"P–F": 1.55, "Sr–F": 2.62}, "neighbours": {"Sr": "12 F (8 at 2.62 and 4 at 2.65 Å) [SrF₁₂ cuboctahedron]", "P": "6 F (1 at 1.55, 4 at 1.62 and 1 at 1.70 Å)", "F1": "1 P at 1.70 Å and 2 Sr at 2.65 Å", "F2": "1 P at 1.55 Å", "F3": "1 P at 1.62 Å and 1 Sr at 2.62 Å"}, "lowest_mixture_of_other_formulas": [{"formula": "Sr(PF6)F", "space_group": "P-1", "share_of_atoms": 0.6, "formation_energy_eV_per_atom": -3.368, "structure_is_by_analogy": true}, {"formula": "PF5", "space_group": "P6_3/mmc", "share_of_atoms": 0.4, "formation_energy_eV_per_atom": -2.827, "structure_is_from": "the Materials Project"}], "energy_above_that_mixture_meV_per_atom": 3}, "structure": {"cell": {"a": 5.287, "c": 7.304}, "sites": [["Sr", "1a", 0, 0, 0], ["P", "2g", 0, 0.5, 0.2646], ["F", "2g", 0, 0.5, 0.0315], ["F", "2g", 0, 0.5, 0.4773], ["F", "8l", 0.2143, 0.2824, 0.2514]], "relaxed_in": "r²SCAN+rVV10", "before_relaxation": {"source": "a calculated one, made by putting other elements into a structure from the Materials Project or the Crystallography Open Database and relaxing it with the learned potential PET-OMat", "space_group": "P-4m2", "cell": {"a": 5.456, "c": 7.656}, "sites": [["Sr", "1a", 0, 0, 0], ["P", "2g", 0, 0.5, 0.2555], ["F", "2g", 0, 0.5, 0.0308], ["F", "2g", 0, 0.5, 0.4616], ["F", "8l", 0.2104, 0.2855, 0.243]]}}, "notes_on_the_results": {"notes": ["Through its 12 F, Sr shares faces with 4 P, and corners with 4 Sr. Through its 6 F, P shares faces with 2 Sr.", "The strongest bonds, judged by their lengths, form layers, and the shortest contact between those is F–F at 2.90 Å.", "No moments survive from a start with parallel spins.", "The band gap is indirect, from M to Γ. The least direct gap lies at Γ."]}, "run_times": {"relaxation_and_ground_state": ["r²SCAN+rVV10 single point (15 atoms, 75 k-points, spin-polarised): 13 s on 4 vCPUs (AMD EPYC).", "r²SCAN+rVV10 relaxation, 2 runs (15 atoms): 10 s (245 k-points, 2 steps) and 14 s (75 k-points, 10 steps) on 16 vCPUs (AMD EPYC).", "r²SCAN+rVV10 single point with band energies, 2 runs (15 atoms, 54 k-points): 10 s (bands at 6 k-points) and 17 s (bands at 40 k-points) on 4 vCPUs (AMD EPYC).", "Together these used 9.1 vCPU-minutes."]}}